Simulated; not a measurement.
{"material": "amorphous Y₀.₇Nd₀.₃O₁.₅ on monolayer WSe₂", "family": "amorphous insulators on monolayer channels", "design": {"channel": "WSe2", "host": "Y", "guest": "Nd", "share": 0.3, "nitrogen": 0}, "what": "one periodic stack of partly crystallised Y₀.₇Nd₀.₃O₁.₅ and monolayer WSe₂, with two interfaces", "formula": "Nd14W12Y32H8O73Se24", "method": "A stack is periodic, with one perfect trigonal prismatic sheet of 12 formula units between the two faces of a film of the insulator. The film was melted and quenched alone by the learned potential PET-MAD, with every mass set to 25 u, and four hydrogens on each face, which extra anions balance (two H₂O in an oxide). Restraints kept it within 21 Å, the anions apart, and each hydrogen on an anion near its face. That potential, with D3's dispersion, laid the sheet on the film and set the stack's height. Then r²SCAN+rVV10 relaxed its atoms for up to about eight steps at Γ, and r²SCAN at one other k-point lined up the sheet and the film's middle by the potentials at their atoms. The insulator's edges are medians over 6 cells of the glass alone, which PET-MAD quenched and r²SCAN relaxed. They are from PBE0 with 1/ε∞ of exact exchange, in one snapshot of PET-MAD's zero-point and 300 K vibrations. The sheet is cut from the 2H crystal, as r²SCAN+rVV10 relaxes that. Its edges are the free sheet's in HSE06, each moved as spin–orbit coupling moves r²SCAN's. The code is our DFT code, but for the crystal, the spin–orbit shifts and the glass's ε∞, which are VASP's.", "check_against_measurements": {"summary": "This method failed its check, against 20 barriers for holes by photoemission on MoS₂ and WS₂ of one or more layers. A change of insulator was 1.31 eV off (root mean square), where 0.5 was allowed and predicting no change gives 1.28. The values were 1.0 eV off, and the worst, one each of TiO₂ and ZnO, 2.5 eV. Three changes of channel on silica were 0.95 eV off, against 0.57. Six conduction edges by internal photoemission were from 0.4 eV too low to 1.4 eV too high. These figures are from before hydrogen was tethered to the anions in the melt. The channel's gap, which the barrier for electrons subtracts, is unchecked, as are the density, the permittivity and the bonds.", "properties": {}}, "known_limit": "Where our DFT code holds a lanthanide's 4f shell in the core, it uses pslibrary's PAW files with an added f projector. That projector was set by agreement with VASP, so a repeat in VASP isn't wholly independent.", "caveats": ["The barriers rest on the dipoles of the film's faces, which the potential and the assumed amount of hydrogen set, and the standard errors leave that out. The potential feels no long-range field, and nothing keeps a film unpolarised. So a stack's barriers are for the film's middle, between faces whose own can differ by 2 eV. An insulator that is grown on a sheet may meet it quite differently, and its screening of the sheet's gap isn't included.", "A stack has a gap if r²SCAN gives it over 0.3 eV at its one k-point. The others are averaged in, and the mean is unsound if they are the majority.", "The learned potential treated Nd as La. DFT has Nd with its 4f shell in the core, so the edges leave out any 4f levels.", "By our own rule, a cell is partly crystallised if its cations' strongest Bragg peak is over half a perfect crystal's. Glassy ones have 0.15 to 0.4 of it, and some lie between.", "The hybrid's gaps of these glasses can miss those of real films by about 2 eV either way. Silica's is 9.9 eV against a measured 8.9 (Afanas'ev and Stesmans, 2000).", "The quick quench leaves defects in some films, such as molecules of water, or silicon with under four anions."], "this_stack": {"electron_barrier_ev": 2.436, "hole_barrier_ev": 1.12, "r2scan_gap_at_one_k_point_ev": 1.629}, "mean_of_all_stacks": {"electron_barrier_ev": 2.738, "hole_barrier_ev": 0.817, "percent_with_a_gap": 100.0}, "partly_crystallised": true, "strongest_bragg_peak_of_the_cations": 0.548, "closest_pair_across_without_hydrogen": {"atoms": "Se–O", "angstrom": 3.0}, "hydrogens_on_no_anion": 0, "oxygens_with_two_or_more_hydrogens": 0, "quench_ps": 14.7, "structure_from_learned_potential": {"lattice_angstrom": [[11.424, 0.0, 0.0], [-5.712, 9.894, 0.0], [0.0, 0.0, 24.624]], "sites_fractional": [["W", 0.1859, 0.6783, 0.0606], ["Se", 0.8564, 0.3467, 0.9926], ["Se", 0.8507, 0.3436, 0.1274], ["W", 0.3521, 0.0104, 0.0592], ["Se", 0.0203, 0.6788, 0.9926], ["Se", 0.019, 0.6771, 0.1285], ["W", 0.1874, 0.1791, 0.0625], ["Se", 0.853, 0.8444, 0.9933], ["Se", 0.8523, 0.8436, 0.1284], ["W", 0.3543, 0.5103, 0.0614], ["Se", 0.0216, 0.1773, 0.9954], ["Se", 0.0178, 0.1759, 0.1298], ["W", 0.5175, 0.8423, 0.06], ["Se", 0.1859, 0.5087, 0.9945], ["Se", 0.1861, 0.5111, 0.1283], ["W", 0.5199, 0.3468, 0.0595], ["Se", 0.1839, 0.0126, 0.9943], ["Se", 0.1877, 0.0104, 0.1286], ["W", 0.6855, 0.6771, 0.0604], ["Se", 0.3512, 0.3438, 0.993], ["Se", 0.3561, 0.3451, 0.1292], ["W", 0.8531, 0.0105, 0.0611], ["Se", 0.5181, 0.6757, 0.9927], ["Se", 0.5206, 0.6787, 0.1284], ["W", 0.6882, 0.1786, 0.0584], ["Se", 0.3515, 0.8423, 0.9919], ["Se", 0.3526, 0.8462, 0.1272], ["W", 0.8531, 0.512, 0.0601], ["Se", 0.5192, 0.1782, 0.9914], ["Se", 0.5224, 0.1799, 0.1235], ["W", 0.0191, 0.8437, 0.061], ["Se", 0.6865, 0.5119, 0.9925], ["Se", 0.6863, 0.5111, 0.1278], ["W", 0.0187, 0.3425, 0.0619], ["Se", 0.6859, 0.0085, 0.9926], ["Se", 0.6843, 0.0111, 0.126], ["O", 0.1863, 0.995, 0.303], ["O", 0.1934, 0.2867, 0.2528], ["Y", 0.7805, 0.3874, 0.5507], ["O", 0.0081, 0.8641, 0.3943], ["O", 0.2867, 0.7155, 0.6576], ["Nd", 0.6447, 0.2136, 0.2935], ["O", 0.9668, 0.5179, 0.8248], ["Y", 0.7234, 0.0287, 0.5524], ["Nd", 0.9695, 0.4922, 0.3572], ["O", 0.6467, 0.5412, 0.7419], ["O", 0.095, 0.6517, 0.4311], ["Y", 0.2072, 0.0638, 0.3975], ["Y", 0.3026, 0.8639, 0.2653], ["O", 0.537, 0.541, 0.5166], ["Y", 0.4278, 0.7324, 0.5911], ["O", 0.1403, 0.445, 0.3258], ["Y", 0.3254, 0.2066, 0.2731], ["O", 0.3086, 0.9882, 0.7313], ["O", 0.0312, 0.3492, 0.6764], ["O", 0.7245, 0.5053, 0.6018], ["O", 0.9535, 0.7628, 0.5696], ["O", 0.6195, 0.2614, 0.3827], ["Y", 0.2911, 0.7965, 0.3909], ["Y", 0.0457, 0.9896, 0.5826], ["O", 0.9869, 0.2924, 0.7868], ["O", 0.3335, 0.9811, 0.4337], ["Y", 0.5594, 0.7031, 0.4538], ["Y", 0.3932, 0.6862, 0.8186], ["Nd", 0.7098, 0.3926, 0.8021], ["O", 0.3791, 0.7337, 0.2431], ["O", 0.1414, 0.7262, 0.3192], ["O", 0.7784, 0.7719, 0.4733], ["O", 0.5807, 0.941, 0.6351], ["O", 0.351, 0.6556, 0.4279], ["O", 0.8373, 0.074, 0.7153], ["Nd", 0.3546, 0.1632, 0.6634], ["O", 0.6469, 0.8758, 0.393], ["O", 0.2389, 0.7285, 0.7763], ["O", 0.2988, 0.4813, 0.7654], ["O", 0.7786, 0.4884, 0.4786], ["O", 0.3537, 0.3624, 0.6554], ["O", 0.865, 0.9363, 0.3211], ["Nd", 0.9738, 0.1781, 0.3034], ["O", 0.5676, 0.831, 0.5234], ["O", 0.0128, 0.5217, 0.5593], ["Y", 0.6234, 0.5243, 0.3154], ["O", 0.548, 0.5359, 0.3987], ["O", 0.5781, 0.6709, 0.6308], ["Y", 0.777, 0.2141, 0.682], ["O", 0.4504, 0.5669, 0.3024], ["O", 0.4241, 0.079, 0.2387], ["O", 0.2529, 0.9617, 0.8699], ["Nd", 0.0393, 0.0434, 0.8634], ["O", 0.0281, 0.6964, 0.6887], ["Y", 0.4715, 0.5453, 0.7044], ["O", 0.9972, 0.8171, 0.8121], ["O", 0.1506, 0.129, 0.7854], ["O", 0.6436, 0.196, 0.8434], ["Y", 0.076, 0.1978, 0.4785], ["O", 0.0923, 0.0038, 0.4916], ["Y", 0.4286, 0.8801, 0.714], ["Y", 0.1226, 0.7215, 0.8472], ["Y", 0.0813, 0.8968, 0.7301], ["Y", 0.3317, 0.3486, 0.8205], ["O", 0.8437, 0.082, 0.4749], ["O", 0.2744, 0.5189, 0.5635], ["O", 0.1089, 0.0633, 0.6727], ["Y", 0.0599, 0.2015, 0.7233], ["Y", 0.2743, 0.5124, 0.2567], ["Y", 0.7713, 0.7363, 0.7975], ["Y", 0.128, 0.7364, 0.6065], ["O", 0.8506, 0.797, 0.7127], ["O", 0.4283, 0.2247, 0.5726], ["O", 0.6254, 0.152, 0.5103], ["O", 0.4648, 0.2758, 0.7973], ["O", 0.3505, 0.2597, 0.3571], ["O", 0.2201, 0.6045, 0.8743], ["O", 0.0643, 0.1472, 0.3893], ["Y", 0.9688, 0.809, 0.3117], ["O", 0.4957, 0.5697, 0.8471], ["O", 0.8233, 0.9212, 0.5934], ["O", 0.3094, 0.2939, 0.4691], ["O", 0.1093, 0.3919, 0.4534], ["O", 0.7272, 0.0559, 0.2581], ["Nd", 0.5531, 0.372, 0.4464], ["Nd", 0.2895, 0.4222, 0.3884], ["O", 0.8861, 0.1735, 0.8878], ["Y", 0.8651, 0.9423, 0.4117], ["Nd", 0.5954, 0.8246, 0.2988], ["O", 0.2269, 0.961, 0.6046], ["O", 0.8294, 0.2386, 0.5943], ["O", 0.8328, 0.2202, 0.3567], ["Y", 0.7219, 0.8736, 0.6745], ["O", 0.5455, 0.7607, 0.7376], ["O", 0.8771, 0.3761, 0.2671], ["O", 0.7361, 0.5792, 0.8611], ["Nd", 0.958, 0.7272, 0.4717], ["Y", 0.4349, 0.0737, 0.8092], ["O", 0.8182, 0.9239, 0.8338], ["O", 0.7389, 0.7084, 0.2599], ["O", 0.4542, 0.9251, 0.3289], ["Y", 0.0515, 0.384, 0.8644], ["Y", 0.7195, 0.6866, 0.5617], ["O", 0.5533, 0.3464, 0.268], ["Nd", 0.3735, 0.0233, 0.5272], ["Y", 0.3621, 0.3765, 0.5592], ["Nd", 0.668, 0.1019, 0.4208], ["O", 0.173, 0.2814, 0.8785], ["Y", 0.0631, 0.3688, 0.5931], ["Nd", 0.731, 0.0655, 0.8095], ["O", 0.2841, 0.7826, 0.5415], ["O", 0.8378, 0.5947, 0.3395], ["O", 0.5942, 0.1104, 0.7317], ["Nd", 0.0737, 0.5282, 0.7344], ["Y", 0.1857, 0.5819, 0.4927], ["O", 0.1154, 0.2185, 0.5671], ["O", 0.8235, 0.4157, 0.7142], ["O", 0.4926, 0.9091, 0.8138], ["Y", 0.8058, 0.5864, 0.68], ["H", 0.457, 0.1097, 0.2023], ["H", 0.8898, 0.4266, 0.2343], ["H", 0.7246, 0.6797, 0.2225], ["H", 0.728, 0.0513, 0.219], ["H", 0.5647, 0.572, 0.8707], ["H", 0.7953, 0.5976, 0.8915], ["H", 0.2889, 0.9788, 0.9063], ["H", 0.8287, 0.1451, 0.9193]]}, "structure_after_r2scan": {"lattice_angstrom": [[11.424, 0.0, 0.0], [-5.712, 9.894, 0.0], [0.0, 0.0, 24.624]], "sites_fractional": [["W", 0.2033, 0.7157, 0.061], ["Se", 0.8728, 0.3847, 0.992], ["Se", 0.8682, 0.382, 0.1278], ["W", 0.37, 0.0495, 0.0594], ["Se", 0.0378, 0.7169, 0.9924], ["Se", 0.0361, 0.7162, 0.1286], ["W", 0.2035, 0.2186, 0.0616], ["Se", 0.8709, 0.8838, 0.9922], ["Se", 0.8703, 0.8832, 0.1286], ["W", 0.3713, 0.5494, 0.0617], ["Se", 0.0376, 0.2164, 0.9932], ["Se", 0.0358, 0.2153, 0.13], ["W", 0.5348, 0.8809, 0.0607], ["Se", 0.2041, 0.5481, 0.9942], ["Se", 0.2029, 0.5486, 0.1295], ["W", 0.5364, 0.3843, 0.0596], ["Se", 0.2019, 0.0522, 0.9931], ["Se", 0.2048, 0.0504, 0.1284], ["W", 0.7037, 0.7172, 0.0603], ["Se", 0.3686, 0.3836, 0.9925], ["Se", 0.372, 0.3829, 0.1295], ["W", 0.8713, 0.0501, 0.0605], ["Se", 0.5354, 0.715, 0.9926], ["Se", 0.5382, 0.7174, 0.1293], ["W", 0.7043, 0.2167, 0.0586], ["Se", 0.3692, 0.8808, 0.9923], ["Se", 0.3693, 0.8837, 0.1282], ["W", 0.8704, 0.5499, 0.0602], ["Se", 0.5365, 0.2172, 0.991], ["Se", 0.5389, 0.2184, 0.1253], ["W", 0.0366, 0.8833, 0.0607], ["Se", 0.7036, 0.5508, 0.9925], ["Se", 0.7033, 0.5496, 0.128], ["W", 0.0362, 0.3812, 0.0614], ["Se", 0.7021, 0.046, 0.9927], ["Se", 0.7029, 0.0504, 0.1268], ["O", 0.1678, 0.9624, 0.2822], ["O", 0.193, 0.2917, 0.2517], ["Y", 0.7837, 0.3846, 0.5521], ["O", 0.0089, 0.8598, 0.3907], ["O", 0.2773, 0.695, 0.6593], ["Nd", 0.6343, 0.208, 0.3002], ["O", 0.9723, 0.5099, 0.819], ["Y", 0.7122, 0.0093, 0.5536], ["Nd", 0.9666, 0.4908, 0.3561], ["O", 0.6487, 0.5312, 0.7431], ["O", 0.0861, 0.6375, 0.4313], ["Y", 0.2009, 0.0594, 0.4089], ["Y", 0.3043, 0.8621, 0.2659], ["O", 0.526, 0.5184, 0.5162], ["Y", 0.4218, 0.7107, 0.5932], ["O", 0.1236, 0.4204, 0.3314], ["Y", 0.3089, 0.1906, 0.271], ["O", 0.3129, 0.9799, 0.7278], ["O", 0.0301, 0.3389, 0.6767], ["O", 0.7246, 0.4982, 0.6022], ["O", 0.9511, 0.7484, 0.5647], ["O", 0.5913, 0.2336, 0.3881], ["Y", 0.2867, 0.7808, 0.3917], ["Y", 0.0363, 0.9723, 0.5811], ["O", 0.9694, 0.2664, 0.7845], ["O", 0.3159, 0.9595, 0.4382], ["Y", 0.5498, 0.6826, 0.4525], ["Y", 0.3966, 0.6758, 0.8181], ["Nd", 0.7147, 0.386, 0.7993], ["O", 0.385, 0.7352, 0.2389], ["O", 0.1584, 0.6968, 0.3181], ["O", 0.7685, 0.7508, 0.469], ["O", 0.5715, 0.9197, 0.636], ["O", 0.3434, 0.6396, 0.4291], ["O", 0.8346, 0.0589, 0.7147], ["Nd", 0.3415, 0.1414, 0.6586], ["O", 0.6362, 0.863, 0.3947], ["O", 0.2438, 0.7187, 0.775], ["O", 0.2917, 0.4641, 0.7668], ["O", 0.7728, 0.4789, 0.4798], ["O", 0.3487, 0.3447, 0.6559], ["O", 0.8548, 0.9333, 0.3218], ["Nd", 0.9649, 0.1796, 0.3101], ["O", 0.5715, 0.7993, 0.5276], ["O", 0.011, 0.5105, 0.5604], ["Y", 0.6125, 0.5199, 0.3164], ["O", 0.5307, 0.5082, 0.3999], ["O", 0.5757, 0.6531, 0.6329], ["Y", 0.7816, 0.2071, 0.6836], ["O", 0.4403, 0.5705, 0.3101], ["O", 0.4354, 0.0783, 0.239], ["O", 0.2491, 0.9544, 0.8678], ["Nd", 0.054, 0.0205, 0.859], ["O", 0.028, 0.6879, 0.6876], ["Y", 0.4692, 0.5273, 0.7053], ["O", 0.9994, 0.8078, 0.8118], ["O", 0.1552, 0.1145, 0.7819], ["O", 0.6506, 0.1905, 0.8424], ["Y", 0.055, 0.1816, 0.4803], ["O", 0.0621, 0.9847, 0.4885], ["Y", 0.4284, 0.8668, 0.7136], ["Y", 0.1265, 0.7102, 0.8439], ["Y", 0.0834, 0.8884, 0.7291], ["Y", 0.3314, 0.3345, 0.821], ["O", 0.8287, 0.0657, 0.4752], ["O", 0.2689, 0.5024, 0.5645], ["O", 0.1043, 0.0485, 0.6709], ["Y", 0.0599, 0.1895, 0.7223], ["Y", 0.2654, 0.5157, 0.2646], ["Y", 0.772, 0.73, 0.7977], ["Y", 0.1251, 0.7243, 0.605], ["O", 0.8516, 0.7884, 0.7139], ["O", 0.4267, 0.2099, 0.5702], ["O", 0.6073, 0.1132, 0.5103], ["O", 0.4712, 0.27, 0.8005], ["O", 0.3185, 0.2314, 0.3541], ["O", 0.2193, 0.5935, 0.8739], ["O", 0.0507, 0.1391, 0.3912], ["Y", 0.9546, 0.8111, 0.3073], ["O", 0.4939, 0.5562, 0.8487], ["O", 0.8179, 0.9045, 0.5938], ["O", 0.2964, 0.2602, 0.4675], ["O", 0.1135, 0.3811, 0.4581], ["O", 0.7214, 0.0574, 0.2636], ["Nd", 0.5458, 0.3564, 0.4503], ["Nd", 0.2778, 0.4008, 0.3908], ["O", 0.8703, 0.1944, 0.8938], ["Y", 0.8571, 0.9292, 0.4128], ["Nd", 0.593, 0.8261, 0.3007], ["O", 0.22, 0.9469, 0.6019], ["O", 0.8237, 0.2258, 0.5944], ["O", 0.8233, 0.2222, 0.3613], ["Y", 0.7182, 0.8585, 0.6749], ["O", 0.5434, 0.7429, 0.7384], ["O", 0.8592, 0.3714, 0.2701], ["O", 0.7397, 0.5658, 0.8579], ["Nd", 0.9518, 0.7187, 0.4687], ["Y", 0.4465, 0.069, 0.806], ["O", 0.8311, 0.9232, 0.8353], ["O", 0.7172, 0.708, 0.2598], ["O", 0.4535, 0.9228, 0.3322], ["Y", 0.0516, 0.3711, 0.8583], ["Y", 0.7097, 0.6726, 0.5593], ["O", 0.5407, 0.3393, 0.2715], ["Nd", 0.375, 0.0054, 0.5276], ["Y", 0.3517, 0.3557, 0.5588], ["Nd", 0.6547, 0.0812, 0.4213], ["O", 0.1642, 0.2578, 0.8766], ["Y", 0.0595, 0.3553, 0.5934], ["Nd", 0.7419, 0.0617, 0.8097], ["O", 0.2882, 0.77, 0.5435], ["O", 0.8334, 0.5931, 0.3347], ["O", 0.5993, 0.1027, 0.7335], ["Nd", 0.0756, 0.526, 0.7297], ["Y", 0.1822, 0.5717, 0.4934], ["O", 0.1094, 0.2026, 0.5674], ["O", 0.8252, 0.4099, 0.7133], ["O", 0.499, 0.8995, 0.8138], ["Y", 0.8042, 0.5792, 0.6799], ["H", 0.4784, 0.1246, 0.2057], ["H", 0.8618, 0.429, 0.2411], ["H", 0.6957, 0.6741, 0.2231], ["H", 0.7212, 0.0589, 0.2244], ["H", 0.567, 0.554, 0.8679], ["H", 0.8021, 0.5865, 0.8874], ["H", 0.293, 0.9714, 0.9028], ["H", 0.7925, 0.2023, 0.9041]]}, "definitions": "The barrier for holes is the channel's valence edge less the insulator's, and that for electrons is the insulator's conduction edge less the channel's. By our own rule, the glass's valence edge passes over one filled level for every 20 anions, which in oxides usually puts it 0.2 to 0.7 eV under the highest, and with nitrogen can put it further. Its conduction edge passes over up to as many empty levels that are spread over fewer than ten atoms.", "run_times": ["r²SCAN and HSE06 on the channel in our DFT code, 2 runs (3 to 12 atoms): 24 to 45 s each on 16 vCPUs (AMD EPYC, Intel Xeon).", "melt, quench and vibrations of the glass with PET-MAD, 6 runs (100 atoms): 1,949 to 3,194 s each on 4 vCPUs (AMD EPYC).", "r²SCAN relaxation of the glass in our DFT code, 6 runs (100 atoms): 125 to 705 s each on 16 vCPUs (AMD EPYC).", "levels of the glass in our DFT code, once with HSE06 and twice with dielectric-dependent PBE0, 6 runs (100 atoms): 237 to 841 s each on 16 vCPUs (AMD EPYC, Intel Xeon).", "melt and quench of the film with PET-MAD, 16 runs (127 atoms): 1,577 to 3,429 s each on 4 vCPUs (AMD EPYC).", "relaxation of the sheet on the film with PET-MAD and D3, 16 runs (163 atoms): 368 to 1,013 s each on 4 vCPUs (AMD EPYC).", "r²SCAN+rVV10 relaxation of the stack in our DFT code, 16 runs (163 atoms): 98 to 196 s each on 16 vCPUs (AMD EPYC, Intel Xeon)."]}